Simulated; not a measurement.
{"formula": "Cr2(SO4)3", "space_group": "R-3", "property": "relaxed structure and ground state", "method": {"name": "revPBE", "program": "dft", "in_general": "The crystal is relaxed with density functional theory in a plane-wave PAW code, using revPBE, a GGA functional, with spin. DFT starts from a learned potential's guess (PET-MAD or PET-OMat) where that lies near the starting structure, and from the starting structure too where the guess goes far. A few collinear magnetic orders are tried wherever a moment survives, and the relaxation keeps the starting symmetry unless such an order lowers it. All this is at 0 K, for perfectly ordered crystals, without zero-point energy, spin–orbit coupling, a Hubbard U or long-range dispersion forces."}, "structure": {"cell": {"a": 8.336, "c": 22.486}, "sites": [["Cr", "6c", 0, 0, 0.1451], ["Cr", "6c", 0, 0, 0.3479], ["S", "18f", 0.0017, 0.29, 0.7497], ["O", "18f", 0.0136, 0.8056, 0.1928], ["O", "18f", 0.0283, 0.2022, 0.0897], ["O", "18f", 0.0808, 0.2245, 0.7016], ["O", "18f", 0.079, 0.2252, 0.401]], "relaxed_in": "revPBE", "starting_structure": "a measured one from the Crystallography Open Database", "before_relaxation": {"space_group": "R-3", "cell": {"a": 8.124, "c": 21.944}, "sites": [["Cr", "6c", 0, 0, 0.1439], ["Cr", "6c", 0, 0, 0.3492], ["S", "18f", 0.0023, 0.2908, 0.7493], ["O", "18f", 0.0073, 0.8036, 0.1927], ["O", "18f", 0.0349, 0.2049, 0.0891], ["O", "18f", 0.0824, 0.2252, 0.7009], ["O", "18f", 0.0849, 0.2271, 0.4008]]}}, "values": {"volume_Å3_per_atom": 13.27, "density_g_per_cm3": 2.89, "formation_energy_eV_per_atom": -1.33, "band_gap_eV": 1.76, "least_direct_gap_eV": 1.78, "magnetic_order": "antiferromagnetic", "net_spin_moment_μB_per_formula_unit": 0.0, "largest_atomic_spin_moment_μB": 2.42}, "measured": ["Measured at an unlisted temperature: a = 8.124 Å and c = 21.944 Å (Zeitschrift für Kristallographie 204, 57, 1993; COD 9011500). The relaxed volume is 7.9% larger. In the measured cell, the relaxed fractional coordinates put every atom within 0.05 Å of its measured place."], "notes_on_the_results": {"notes": ["Relaxed Cr₂(SO₄)₃: space group R-3, 34 atoms in the primitive cell, 13.27 Å³ per atom, 2.89 g/cm³", "Neighbours: Cr1 and Cr2 have 6 O at 1.98 to 2.04 Å [CrO₆ octahedron, angles 84 to 97°]. S has 4 O (3 at 1.49 and 1 at 1.50 Å). O1, O2, O3 and O4 have 1 S at 1.49 to 1.50 Å and 1 Cr at 1.98 to 2.04 Å (S–O–Cr 138 to 151°).", "Formation energy: −1.330 eV per atom, from antiferromagnetic bcc Cr (space group Im-3m), orthorhombic S₈ (space group Fddd) and O₂ molecules.", "Magnetism: antiferromagnetic, with no net moment. Spins are opposed in all of the Cr1–Cr2 pairs at 4.56 Å and in all of the Cr2–Cr2 pairs at 4.86 Å. The spins form alternating (012) layers, 2.5 to 3.6 Å apart. The moments within atomic spheres, whose radii are about 0.4 of each atom's shortest bond and so grow with it, are Cr1 ±2.40, Cr2 ±2.42 μB.", "This is the lowest state found from 19 collinear starts. On the structure relaxed from parallel spins, rougher runs with fewer k-points give the states these energies in meV per Cr, by the share of pairs that are opposed: this order (all of Cr1–Cr2 at 4.56 Å, all of Cr2–Cr2 at 4.86 Å and all of Cr1–Cr1 at 4.91 Å), −3.7; all of Cr1–Cr2 at 4.56 Å, 2/3 of Cr2–Cr2 at 4.86 Å and 2/3 of Cr1–Cr1 at 4.91 Å, −2.0; all of Cr1–Cr2 at 4.56 Å, all of Cr2–Cr2 at 4.86 Å and none of Cr1–Cr1 at 4.91 Å, −1.6; parallel, 0. With the full k-points, and relaxed only where that promised a gain, this state lies 3.6 meV per Cr below parallel spins. Relaxing this order promised next to no gain, so its structure is the one to which the parallel start relaxed. The list leaves out further states, from −0.8 up.", "Band gap (revPBE): 1.76 eV, indirect, from the zone-boundary point k = (0.5, 0, 0.5) to the zone-boundary point k = (0, 0.5, 1). The least direct gap is 1.78 eV, at a point near k = (0, 0.25, 0.36). Here k is in the reciprocal axes of the conventional cell."]}, "run_times": {"this_calculation": ["The learned potential PET-OMat, first guess at the structure, which DFT may not use (34 atoms): 10 s on 4 vCPUs (AMD EPYC).", "revPBE single point, 9 runs (34 atoms): from 5 s (16 k-points, light settings) to 9 s (32 k-points, spin-polarised, light settings) on 4 vCPUs (AMD EPYC), summing to 68 s.", "revPBE single point, 14 runs (spin-polarised): from 7 s to 21 s (both of those: 68 atoms, 16 k-points, light settings) on 16 vCPUs, summing to 3.0 min.", "revPBE relaxation (34 atoms, 25 k-points, spin-polarised, 7 steps): 7 s on 16 vCPUs (AMD EPYC).", "revPBE single point with band energies, 2 runs (34 atoms, 98 k-points, spin-polarised): 33 s (bands at 59 k-points) and 81 s (bands at 44 k-points) on 16 vCPUs.", "Together these used 85 vCPU-minutes."]}}